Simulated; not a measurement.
{"material": "amorphous As₃₁Ge₁₄Te₅₅", "family": "selector and phase-change alloys", "design": {"base": "Te", "second": "As", "second_percent": 31, "third": "Ge", "third_percent": 14, "fourth": null, "fourth_percent": 0}, "nominal_atomic_percent": {"As": 31.0, "Ge": 14.0, "Te": 55.0}, "method": "A learned potential (a NEP) cooled 6 melts of about 100 atoms (starting temperature 1200 K) at 0.7 K/ps, under 0.3 GPa, and another, PET-MAD, annealed them. r²SCAN+rVV10 then relaxed each glass's atoms and volume at 0 K. The melts were cooled under a load, which was chosen to bring six trial glasses near their measured densities. So fast a quench leaves more disorder than a real glass has, and the composition may really crystallise or unmix. VASP then calculated the cells in r²SCAN+rVV10 at one k-point, without spin. A cell counts as relaxed if no force is over 0.15 eV/Å. A learned potential proposes how the ions follow a strain or a field, and directions in which it slides are pinned. That can leave one cell's modulus a fifth too high. The moduli are Voigt's averages, an upper bound. Neighbours are counted within 0.4 Å of the sum of their covalent radii but not across four-membered rings, and their means are over the atoms. The mean bond length averages each kind of bond's median. The formation energy is from the elements' crystals and molecules, whose runs had their own cutoff and k-meshes, with no correction. The electrons' responses are plain r²SCAN's. The spectrum is of independent electrons on a finer mesh, with the empty bands raised by HSE06's shift. Tauc's line is fitted where α is 100,000 to 400,000 per cm. The index is at 1550 nm, from that spectrum alone. The index leaves out the defects' absorption, below the Tauc gap or under 0.25 eV in r²SCAN. A nearly gapless cell's index can be a fifth from the others'.", "check_against_measurements": {"summary": "Against measurements on chalcogenide films and glasses, this method's mean error, and its root-mean-square error in a change, were: density 3% low and 4% (32 cases, and 1 with no value); Young's modulus 14% low and 20% (32 cases); index 7% high and 11% (18 cases); dielectric constant κ 4% high and 24% (8 cases, and 2 with no value); Tauc gap 22% low and 29% (27 cases). Over amorphous materials of all sorts, they were 1% high and 2% for 50 bond lengths, and 1% high and 13% for 53 coordination numbers. Between like materials the Tauc gap did no better than predicting no change. There were too few cases to judge dielectric constant κ. No formation energy or thermal conductivity was compared.", "properties": {"density": {"bar": "met", "least_change_taken_as_resolved": "10%"}, "Young's modulus": {"bar": "missed, with an error in a change of 20%, against a bar of 13% and 44% for predicting no change", "least_change_taken_as_resolved": "22%"}, "refractive index": {"bar": "missed, with an error in a change of 11%, against a bar of 3.5% and 22% for predicting no change", "least_change_taken_as_resolved": "13%"}, "mean bond length": {"bar": "missed, with an error in a change of 2.7% among films, against a bar of 2% and 22% for predicting no change", "least_change_taken_as_resolved": "4%"}, "mean coordination number": {"bar": "missed, with an error in a change of 13% (15% among films), against a bar of 10% and 69% for predicting no change", "least_change_taken_as_resolved": "17%"}}, "failed": {"Tauc gap, between like materials": "an error in a change of 29%, against a bar of 9% and 24% for predicting no change"}}, "remarks": ["Tauc's line is fitted to the cells' mean r²SCAN spectrum of independent electrons, raised by that much, where α is 100,000 to 400,000 cm⁻¹."], "density_g_per_cm3": {"mean": 5.268, "standard_error": 0.029, "cells": 6}, "youngs_modulus_gpa": {"mean": 19.579, "standard_error": 0.706, "cells": 6}, "refractive_index": {"mean": 4.256, "standard_error": 0.1, "cells": 4}, "static_dielectric_constant": {"mean": 23.615, "standard_error": 1.266, "cells": 3}, "tauc_gap_ev": {"mean": 0.674, "standard_error": 0.047, "cells": 4}, "mean_coordination": {"mean": 2.64, "standard_error": 0.005, "cells": 6}, "mean_bond_length_angstrom": {"mean": 2.631, "standard_error": 0.002, "cells": 6}, "formation_energy_ev_per_atom": {"mean": 0.093, "standard_error": 0.004, "cells": 6}, "reuss_lower_bound_on_youngs_modulus_gpa": 16.916, "neighbours": {"As": {"As": {"number": 1.29, "median_distance_angstrom": 2.5}, "Ge": {"number": 0.36, "median_distance_angstrom": 2.485}, "Te": {"number": 1.36, "median_distance_angstrom": 2.649}}, "Ge": {"As": {"number": 0.798, "median_distance_angstrom": 2.485}, "Ge": {"number": 0.095, "median_distance_angstrom": 2.604}, "Te": {"number": 2.976, "median_distance_angstrom": 2.643}}, "Te": {"As": {"number": 0.767, "median_distance_angstrom": 2.649}, "Ge": {"number": 0.758, "median_distance_angstrom": 2.643}, "Te": {"number": 0.594, "median_distance_angstrom": 2.817}}}, "spectrum": {"note": "Near and below the gap it includes the defect states that so fast a quench leaves.", "photon_energy_ev": [0.2, 0.7, 1.2, 1.7, 2.2, 2.7, 3.2, 3.7], "epsilon_2": [0.0, 0.327, 6.667, 11.559, 14.235, 14.982, 14.241, 12.947]}, "notes_on_the_results": {"remarks": ["Cell 3 gave no response to a field. The electrons didn't reach self-consistency.", "HSE06's highest filled and lowest empty levels at Γ, which may be a defect's, lie 0.87, 0.90, 0.77, 0.68 eV apart in the cells. It puts the six levels on each side of the gap 0.34 eV further apart, on average, than r²SCAN does.", "The cells' own indices are 4.091, 4.074, 4.453, 4.397, and those cells' mean density is 5.254 g/cm³.", "These cells' mean spectrum absorbs at the index's wavelength (α is about 10,000 cm⁻¹), so that figure is the real part."]}, "run_times": ["melt and quench on a learned NEP in LAMMPS, and an anneal on PET-MAD-S 1.6, 6 runs (98 to 102 atoms): 665 to 1,514 s each on 4 vCPUs (AMD EPYC, Intel Xeon).", "r²SCAN+rVV10 relaxation in VASP, 6 runs (98 to 102 atoms): 421 to 1,213 s each on 16 vCPUs (AMD EPYC, Intel Xeon).", "r²SCAN response to a field in VASP, 3 runs (98 to 102 atoms): 3,297 to 4,576 s each on 16 vCPUs (AMD EPYC, Intel Xeon).", "r²SCAN+rVV10 force constants in VASP, 3 runs (98 to 102 atoms): 560 to 1,035 s each on 16 vCPUs (AMD EPYC, Intel Xeon).", "r²SCAN+rVV10 elastic constants in VASP, 6 runs (98 to 102 atoms): 916 to 1,755 s each on 16 vCPUs (AMD EPYC, Intel Xeon).", "HSE06 levels in VASP, 4 runs (98 to 102 atoms): 194 to 280 s each on 16 vCPUs (AMD EPYC).", "r²SCAN optical spectrum in VASP, 4 runs (98 to 102 atoms): 483 to 870 s each on 16 vCPUs (AMD EPYC, Intel Xeon).", "r²SCAN response to a field in VASP, with no result: 10,605 s on 16 vCPUs (AMD EPYC)."]}